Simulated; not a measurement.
{"formula": "Bi2Si2O7", "space_group": "C2/m", "property": "surface energy and band edges", "of": {"face": "(0 0 1)", "termination": "half a plane of Bi, with 3 O at 1.19 Å beneath it as cut"}, "method": {"name": "r²SCAN on a slab, with HSE06 for the band edges that are marked so", "program": "dft", "known_error": "In our tests on ten faces, ionisation energies were on average 0.4 eV off in HSE06 and 0.8 in r²SCAN, and up to 1.1 and 1.7 too low (MgO), and seven faces' affinities 0.3 and 0.4 eV off on average, and up to 0.9 and 1.2; the surface energy is untested."}, "notes": ["The cut leaves half of one plane on each side, and a face that ends in a whole plane can have very different values.", "The cut breaks 18.2 Bi–O (2.29 to 2.46 Å) bonds per nm², for the two new faces together.", "The slab is bare and stoichiometric. A learned potential (PET-OMat) chose its cut and starting positions, from which r²SCAN relaxed it, with its middle held. A reconstruction may have been missed.", "The remaining notes are on the crystal's structure and ground state.", "With spin–orbit coupling a gap in r²SCAN is usually too narrow, so it needn't be nearer the real one than the gap without."], "values": {"surface_energy_J_per_m2": 0.52, "ionisation_energy_eV": 3.99, "electron_affinity_eV": 1.25, "ionisation_energy_hse06_eV": 4.44, "electron_affinity_hse06_eV": 0.96, "gap_at_face_eV": 2.74, "tensile_surface_stress_averaged_over_directions_N_per_m": 0.4, "outer_atoms_move_out_from_slab_middle_A": {"Bi": -0.28}}, "structure": {"cell": {"a": 7.093, "b": 9.271, "c": 4.714, "beta": 99.98}, "sites": [["Bi", "4g", 0, 0.306, 0], ["Si", "4i", 0.2185, 0, 0.4285], ["O", "2c", 0, 0, 0.5], ["O", "4i", 0.3692, 0, 0.7355], ["O", "8j", 0.2503, 0.1455, 0.251]], "relaxed_in": "r²SCAN", "starting_structure": "a calculated one, made by putting other elements into a structure from the Materials Project or the Crystallography Open Database and relaxing it with the learned potential PET-OMat", "slab": {"atoms": 55, "thickness_A": 23.2, "surface_cell": {"a": 5.84, "b": 5.84, "gamma": 105.2}}}, "ground_state": {"method": "r²SCAN", "program": "dft", "energy_above_hull_meV_per_atom": 53, "magnetic_order": "none"}, "notes_on_the_results": {"notes": ["The values leave out spin–orbit coupling, which takes the crystal's gap from 2.74 to 2.28 eV, and can move both band edges.", "The remaining notes are on the crystal's structure and ground state.", "Without spin–orbit coupling, a wide gap in r²SCAN of an oxide of Bi is typically within about 10% of the measured edge of absorption."]}, "run_times": {"this_property": ["The learned potential PET-OMat, first guess at the structure, which DFT may not use (11 atoms): 14 s on 4 vCPUs (Intel Xeon).", "The learned potential PET-OMat, screening and relaxations of candidate slabs, 3 runs (at most 128 atoms): from 79 s (1 face) to 16 min (13 faces) on 16 vCPUs, summing to 19 min.", "r²SCAN relaxation in a fixed cell, 2 runs (12 k-points, cell with vacuum): 31 s (22 atoms, 8 steps) and 42 s (33 atoms, 6 steps) on 4 vCPUs (Intel Xeon 6975P-C).", "r²SCAN relaxation in a fixed cell, 4 runs (cell with vacuum): from 17 s (33 atoms, 9 k-points, 8 steps) to 25 s (55 atoms, 9 k-points, 6 steps) on 16 vCPUs (AMD EPYC), summing to 86 s.", "r²SCAN single point, 6 runs: from 4 s (11 atoms, 90 k-points) to 26 s (33 atoms, 15 k-points, cell with vacuum) on 4 vCPUs, summing to 83 s.", "r²SCAN single point, 6 runs (cell with vacuum): from 8 s (22 atoms, 20 k-points) to 24 s (55 atoms, 16 k-points) on 16 vCPUs, summing to 89 s.", "r²SCAN single point with band energies, 3 runs (cell with vacuum): from 30 s (33 atoms, 20 k-points, bands at 38 k-points) to 62 s (55 atoms, 16 k-points, bands at 38 k-points) on 16 vCPUs, summing to 2.2 min.", "r²SCAN single point with band energies, 2 runs (11 atoms, bands at 1 k-point): 7 s (54 k-points) and 8 s (75 k-points) on 4 vCPUs (AMD EPYC).", "HSE06 single point with band energies (11 atoms, 75 k-points, bands at 2 k-points): 15 s on 16 vCPUs (AMD EPYC).", "HSE06 single point, 3 runs (cell with vacuum): from 22 s (33 atoms, 6 k-points) to 43 s (33 atoms, 9 k-points) on 16 vCPUs (AMD EPYC), summing to 91 s.", "Together these used 7.2 vCPU-hours.", "These runs were for 3 cuts of its faces together."]}}